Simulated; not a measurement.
{"material": "amorphous Ge₀.₇Si₀.₃O₁.₇₁N₀.₁₉ on 4H-SiC", "family": "amorphous insulators on GaN and silicon carbide", "design": {"channel": "4H-SiC", "host": "Ge", "guest": "Si", "share": 0.3, "nitrogen": 0.1}, "what": "one periodic stack of amorphous Ge₀.₇Si₀.₃O₁.₇₁N₀.₁₉ and 4H-SiC(0001), with two interfaces", "formula": "C120Ge26H24N8O74Si131", "method": "Quenched from the melt with the learned potential PET-MAD, and partly relaxed in r²SCAN with the channel's inner planes held. The barriers use this stack's line-up, HSE06 edges for the channel, and dielectric-dependent PBE0 edges for the vibrating glass. The channel is two mirrored halves, whose backs are capped with hydrogen and face each other across a gap.", "check_against_measurements": {"summary": "Barriers for holes were compared with 18 photoemission values from three groups, mostly of simple oxides on GaN. A change of insulator within one group's values was 0.63 eV off, against 1.03 eV for predicting no change, but among the metal oxides alone it was hardly better than predicting no change. Barriers for electrons failed the same check (1.6 eV off, no better than no change), and oxynitrides, the interface's own dipole and the other properties are unchecked.", "properties": {"barrier for holes": {"bar": "missed, with an error in a change of 0.63 eV, where 0.5 was allowed and predicting no change gives 1.03", "least_change_taken_as_resolved": "0.65 eV"}}, "failed": {"barrier for electrons": "an error in a change of 1.63 eV, against a bar of 0.50 and 1.60 for predicting no change"}}, "known_limit": "Against 12 measured cases on GaN and SiC, ten of this method's conduction edges were within about 0.8 eV, as often high as low. MgO's was about 3 eV too low, and that of an oxide of Al and Ti 1.5 eV too high. So a change in the barrier for electrons between insulators was no better than predicting none.", "caveats": ["By our own rule, a cell is partly crystallised if its cations' strongest Bragg peak is over half a perfect crystal's. Glassy ones have 0.15 to 0.4 of it, and some lie between.", "The hybrid's gaps of these glasses can miss those of real films by about 2 eV either way. Silica's is 9.9 eV against a measured 8.9 (Afanas'ev and Stesmans, 2000), and MgO's barriers on GaN are 2.3 eV for holes and 0.1 for electrons, against a measured 1.2 and 2.8 (Supardan and colleagues, 2019)."], "quench_ps": 13.8, "partly_crystallised": false, "strongest_bragg_peak_of_the_cations": 0.255, "barriers_ev": {"electrons": 0.044, "holes": 3.117}, "r2scan_gap_at_one_k_point_ev": 2.126, "largest_force_left_ev_angstrom": 0.057, "structure_from_learned_potential": {"lattice_angstrom": [[9.228, 5.328, 0.0], [-9.228, 5.328, 0.0], [0.0, 0.0, 46.867]], "sites_fractional": [["Si", 0.9999, 0.4985, 0.5836], ["Si", 0.1744, 0.8434, 0.586], ["Si", 0.0003, 0.0039, 0.5861], ["Si", 0.1652, 0.3356, 0.5844], ["Si", 0.335, 0.6665, 0.5848], ["Si", 0.3369, 0.1777, 0.5848], ["Si", 0.5018, 0.5028, 0.5839], ["Si", 0.6641, 0.8304, 0.5846], ["Si", 0.4998, 0.9996, 0.5841], ["Si", 0.6634, 0.3326, 0.5854], ["Si", 0.8418, 0.6693, 0.5857], ["Si", 0.8354, 0.1705, 0.5846], ["C", 0.1684, 0.6704, 0.5726], ["C", 0.3366, 0.0073, 0.5715], ["C", 0.1659, 0.1687, 0.5718], ["C", 0.3334, 0.5002, 0.5709], ["C", 0.4997, 0.8331, 0.5707], ["C", 0.5027, 0.3383, 0.5705], ["C", 0.6723, 0.668, 0.5716], ["C", 0.8319, 0.0002, 0.5726], ["C", 0.6672, 0.1673, 0.5718], ["C", 0.833, 0.4993, 0.5718], ["C", 0.0046, 0.8384, 0.5723], ["C", 0.0003, 0.3339, 0.5696], ["Si", 0.1672, 0.6675, 0.5315], ["Si", 0.3335, 0.0012, 0.5312], ["Si", 0.1663, 0.1668, 0.5313], ["Si", 0.333, 0.4998, 0.5309], ["Si", 0.4998, 0.8331, 0.5308], ["Si", 0.5005, 0.3343, 0.5308], ["Si", 0.668, 0.6668, 0.5312], ["Si", 0.833, 0.9999, 0.5315], ["Si", 0.6668, 0.1669, 0.5313], ["Si", 0.8327, 0.4997, 0.5313], ["Si", 0.0009, 0.8345, 0.5316], ["Si", 1.0, 0.3333, 0.5304], ["C", 0.1667, 0.5, 0.5177], ["C", 0.3333, 0.8333, 0.5177], ["C", 0.1667, 1.0, 0.5177], ["C", 0.3333, 0.3333, 0.5177], ["C", 0.5, 0.6667, 0.5177], ["C", 0.5, 0.1667, 0.5177], ["C", 0.6667, 0.5, 0.5177], ["C", 0.8333, 0.8333, 0.5177], ["C", 0.6667, 1.0, 0.5177], ["C", 0.8333, 0.3333, 0.5177], ["C", 0.0, 0.6667, 0.5177], ["C", 0.0, 0.1667, 0.5177], ["Si", 0.1667, 0.5, 0.4773], ["Si", 0.3333, 0.8333, 0.4773], ["Si", 0.1667, 1.0, 0.4773], ["Si", 0.3333, 0.3333, 0.4773], ["Si", 0.5, 0.6667, 0.4773], ["Si", 0.5, 0.1667, 0.4773], ["Si", 0.6667, 0.5, 0.4773], ["Si", 0.8333, 0.8333, 0.4773], ["Si", 0.6667, 1.0, 0.4773], ["Si", 0.8333, 0.3333, 0.4773], ["Si", 0.0, 0.6667, 0.4773], ["Si", 0.0, 0.1667, 0.4773], ["C", 0.1667, 0.6667, 0.4638], ["C", 0.3333, 0.0, 0.4638], ["C", 0.1667, 0.1667, 0.4638], ["C", 0.3333, 0.5, 0.4638], ["C", 0.5, 0.8333, 0.4638], ["C", 0.5, 0.3333, 0.4638], ["C", 0.6667, 0.6667, 0.4638], ["C", 0.8333, 0.0, 0.4638], ["C", 0.6667, 0.1667, 0.4638], ["C", 0.8333, 0.5, 0.4638], ["C", 0.0, 0.8333, 0.4638], ["C", 0.0, 0.3333, 0.4638], ["Si", 0.1667, 0.6667, 0.4235], ["Si", 0.3333, 0.0, 0.4235], ["Si", 0.1667, 0.1667, 0.4235], ["Si", 0.3333, 0.5, 0.4235], ["Si", 0.5, 0.8333, 0.4235], ["Si", 0.5, 0.3333, 0.4235], ["Si", 0.6667, 0.6667, 0.4235], ["Si", 0.8333, 0.0, 0.4235], ["Si", 0.6667, 0.1667, 0.4235], ["Si", 0.8333, 0.5, 0.4235], ["Si", 0.0, 0.8333, 0.4235], ["Si", 0.0, 0.3333, 0.4235], ["C", 1.0, 0.5, 0.4102], ["C", 0.1667, 0.8333, 0.4102], ["C", 0.0, 0.0, 0.4102], ["C", 0.1667, 0.3333, 0.4102], ["C", 0.3333, 0.6667, 0.4102], ["C", 0.3333, 0.1667, 0.4102], ["C", 0.5, 0.5, 0.4102], ["C", 0.6667, 0.8333, 0.4102], ["C", 0.5, 1.0, 0.4102], ["C", 0.6667, 0.3333, 0.4102], ["C", 0.8333, 0.6667, 0.4102], ["C", 0.8333, 0.1667, 0.4102], ["Si", 1.0, 0.5, 0.3698], ["Si", 0.1667, 0.8333, 0.3698], ["Si", 0.0, 0.0, 0.3698], ["Si", 0.1667, 0.3333, 0.3698], ["Si", 0.3333, 0.6667, 0.3698], ["Si", 0.3333, 0.1667, 0.3698], ["Si", 0.5, 0.5, 0.3698], ["Si", 0.6667, 0.8333, 0.3698], ["Si", 0.5, 1.0, 0.3698], ["Si", 0.6667, 0.3333, 0.3698], ["Si", 0.8333, 0.6667, 0.3698], ["Si", 0.8333, 0.1667, 0.3698], ["C", 0.1667, 0.6667, 0.3564], ["C", 0.3333, 0.0, 0.3564], ["C", 0.1667, 0.1667, 0.3564], ["C", 0.3333, 0.5, 0.3564], ["C", 0.5, 0.8333, 0.3564], ["C", 0.5, 0.3333, 0.3564], ["C", 0.6667, 0.6667, 0.3564], ["C", 0.8333, 0.0, 0.3564], ["C", 0.6667, 0.1667, 0.3564], ["C", 0.8333, 0.5, 0.3564], ["C", 0.0, 0.8333, 0.3564], ["C", 0.0, 0.3333, 0.3564], ["H", 0.1667, 0.6667, 0.3335], ["H", 0.3333, 0.0, 0.3335], ["H", 0.1667, 0.1667, 0.3335], ["H", 0.3333, 0.5, 0.3335], ["H", 0.5, 0.8333, 0.3335], ["H", 0.5, 0.3333, 0.3335], ["H", 0.6667, 0.6667, 0.3335], ["H", 0.8333, 0.0, 0.3335], ["H", 0.6667, 0.1667, 0.3335], ["H", 0.8333, 0.5, 0.3335], ["H", 0.0, 0.8333, 0.3335], ["H", 0.0, 0.3333, 0.3335], ["Si", 0.0001, 0.499, 0.9989], ["Si", 0.1646, 0.841, 0.0007], ["Si", 0.9974, 0.007, 0.0017], ["Si", 0.1666, 0.3364, 0.0009], ["Si", 0.3287, 0.6673, 0.0013], ["Si", 0.3359, 0.1673, 0.0014], ["Si", 0.4976, 0.5006, 0.0002], ["Si", 0.6601, 0.8341, 0.9992], ["Si", 0.4979, 0.9974, 0.9992], ["Si", 0.6681, 0.3377, 0.9997], ["Si", 0.8322, 0.6738, 0.9982], ["Si", 0.8375, 0.1755, 0.9987], ["C", 0.1628, 0.6701, 0.0128], ["C", 0.3347, 0.0009, 0.0141], ["C", 0.169, 0.1697, 0.014], ["C", 0.3334, 0.5026, 0.0138], ["C", 0.4971, 0.8337, 0.0141], ["C", 0.5008, 0.336, 0.014], ["C", 0.6649, 0.669, 0.0124], ["C", 0.8273, 0.0021, 0.013], ["C", 0.6653, 0.1681, 0.0118], ["C", 0.8345, 0.5057, 0.0117], ["C", 0.9962, 0.8368, 0.0134], ["C", 0.001, 0.3363, 0.0146], ["Si", 0.1656, 0.667, 0.0534], ["Si", 0.334, 1.0, 0.054], ["Si", 0.1672, 0.1673, 0.054], ["Si", 0.3335, 0.5004, 0.0539], ["Si", 0.4999, 0.8337, 0.0539], ["Si", 0.5002, 0.3337, 0.0539], ["Si", 0.6666, 0.6672, 0.0532], ["Si", 0.8317, 0.0004, 0.0534], ["Si", 0.6665, 0.1668, 0.0529], ["Si", 0.8338, 0.5013, 0.0529], ["Si", 0.9988, 0.8333, 0.0537], ["Si", 0.9999, 0.3337, 0.0539], ["C", 0.1667, 0.5, 0.067], ["C", 0.3333, 0.8333, 0.067], ["C", 0.1667, 1.0, 0.067], ["C", 0.3333, 0.3333, 0.067], ["C", 0.5, 0.6667, 0.067], ["C", 0.5, 0.1667, 0.067], ["C", 0.6667, 0.5, 0.067], ["C", 0.8333, 0.8333, 0.067], ["C", 0.6667, 1.0, 0.067], ["C", 0.8333, 0.3333, 0.067], ["C", 0.0, 0.6667, 0.067], ["C", 0.0, 0.1667, 0.067], ["Si", 0.1667, 0.5, 0.1074], ["Si", 0.3333, 0.8333, 0.1074], ["Si", 0.1667, 1.0, 0.1074], ["Si", 0.3333, 0.3333, 0.1074], ["Si", 0.5, 0.6667, 0.1074], ["Si", 0.5, 0.1667, 0.1074], ["Si", 0.6667, 0.5, 0.1074], ["Si", 0.8333, 0.8333, 0.1074], ["Si", 0.6667, 1.0, 0.1074], ["Si", 0.8333, 0.3333, 0.1074], ["Si", 0.0, 0.6667, 0.1074], ["Si", 0.0, 0.1667, 0.1074], ["C", 0.1667, 0.6667, 0.1209], ["C", 0.3333, 0.0, 0.1209], ["C", 0.1667, 0.1667, 0.1209], ["C", 0.3333, 0.5, 0.1209], ["C", 0.5, 0.8333, 0.1209], ["C", 0.5, 0.3333, 0.1209], ["C", 0.6667, 0.6667, 0.1209], ["C", 0.8333, 0.0, 0.1209], ["C", 0.6667, 0.1667, 0.1209], ["C", 0.8333, 0.5, 0.1209], ["C", 0.0, 0.8333, 0.1209], ["C", 0.0, 0.3333, 0.1209], ["Si", 0.1667, 0.6667, 0.1612], ["Si", 0.3333, 0.0, 0.1612], ["Si", 0.1667, 0.1667, 0.1612], ["Si", 0.3333, 0.5, 0.1612], ["Si", 0.5, 0.8333, 0.1612], ["Si", 0.5, 0.3333, 0.1612], ["Si", 0.6667, 0.6667, 0.1612], ["Si", 0.8333, 0.0, 0.1612], ["Si", 0.6667, 0.1667, 0.1612], ["Si", 0.8333, 0.5, 0.1612], ["Si", 0.0, 0.8333, 0.1612], ["Si", 0.0, 0.3333, 0.1612], ["C", 1.0, 0.5, 0.1745], ["C", 0.1667, 0.8333, 0.1745], ["C", 0.0, 0.0, 0.1745], ["C", 0.1667, 0.3333, 0.1745], ["C", 0.3333, 0.6667, 0.1745], ["C", 0.3333, 0.1667, 0.1745], ["C", 0.5, 0.5, 0.1745], ["C", 0.6667, 0.8333, 0.1745], ["C", 0.5, 1.0, 0.1745], ["C", 0.6667, 0.3333, 0.1745], ["C", 0.8333, 0.6667, 0.1745], ["C", 0.8333, 0.1667, 0.1745], ["Si", 1.0, 0.5, 0.2149], ["Si", 0.1667, 0.8333, 0.2149], ["Si", 0.0, 0.0, 0.2149], ["Si", 0.1667, 0.3333, 0.2149], ["Si", 0.3333, 0.6667, 0.2149], ["Si", 0.3333, 0.1667, 0.2149], ["Si", 0.5, 0.5, 0.2149], ["Si", 0.6667, 0.8333, 0.2149], ["Si", 0.5, 1.0, 0.2149], ["Si", 0.6667, 0.3333, 0.2149], ["Si", 0.8333, 0.6667, 0.2149], ["Si", 0.8333, 0.1667, 0.2149], ["C", 0.1667, 0.6667, 0.2284], ["C", 0.3333, 0.0, 0.2284], ["C", 0.1667, 0.1667, 0.2284], ["C", 0.3333, 0.5, 0.2284], ["C", 0.5, 0.8333, 0.2284], ["C", 0.5, 0.3333, 0.2284], ["C", 0.6667, 0.6667, 0.2284], ["C", 0.8333, 0.0, 0.2284], ["C", 0.6667, 0.1667, 0.2284], ["C", 0.8333, 0.5, 0.2284], ["C", 0.0, 0.8333, 0.2284], ["C", 0.0, 0.3333, 0.2284], ["H", 0.1667, 0.6667, 0.2512], ["H", 0.3333, 0.0, 0.2512], ["H", 0.1667, 0.1667, 0.2512], ["H", 0.3333, 0.5, 0.2512], ["H", 0.5, 0.8333, 0.2512], ["H", 0.5, 0.3333, 0.2512], ["H", 0.6667, 0.6667, 0.2512], ["H", 0.8333, 0.0, 0.2512], ["H", 0.6667, 0.1667, 0.2512], ["H", 0.8333, 0.5, 0.2512], ["H", 0.0, 0.8333, 0.2512], ["H", 0.0, 0.3333, 0.2512], ["N", 0.1921, 0.861, 0.623], ["Si", 0.4966, 0.6592, 0.6332], ["O", 0.5072, 0.3336, 0.9137], ["O", 0.2992, 0.9452, 0.9195], ["O", 0.3965, 0.9831, 0.7249], ["O", 0.5013, 0.4609, 0.7767], ["O", 0.494, 0.1871, 0.7706], ["O", 0.644, 0.321, 0.6198], ["N", 0.5604, 0.4112, 0.6711], ["O", 0.0005, 0.1989, 0.922], ["O", 0.6779, 0.9129, 0.8088], ["O", 0.1203, 0.4765, 0.917], ["O", 0.9659, 0.2332, 0.7818], ["Ge", 0.2358, 0.6084, 0.8945], ["O", 0.5787, 0.8963, 0.7069], ["Si", 0.9988, 0.0591, 0.9342], ["O", 0.9941, 0.4574, 0.8247], ["O", 0.637, 0.8009, 0.619], ["Ge", 0.1507, 0.299, 0.7875], ["O", 0.7744, 0.7768, 0.7088], ["O", 0.1674, 0.3427, 0.9663], ["Si", 0.2815, 0.8628, 0.8038], ["O", 0.9723, 0.7345, 0.9151], ["O", 0.4849, 0.9848, 0.6187], ["Ge", 0.0931, 0.6302, 0.6984], ["Ge", 0.5613, 0.3419, 0.7043], ["Ge", 0.0234, 0.7497, 0.643], ["O", 0.226, 0.4572, 0.8071], ["O", 0.869, 0.6739, 0.6203], ["O", 0.6867, 0.6521, 0.9124], ["O", 0.3467, 0.8434, 0.6669], ["Ge", 0.7754, 0.5795, 0.8366], ["Ge", 0.6339, 0.0429, 0.7985], ["O", 0.7776, 0.9472, 0.6633], ["Ge", 0.5502, 0.1169, 0.7424], ["O", 0.0124, 0.9148, 0.748], ["O", 0.9567, 0.7026, 0.8425], ["Si", 0.9997, 0.3386, 0.6322], ["O", 0.7346, 0.7501, 0.7629], ["Ge", 0.9546, 0.9872, 0.6571], ["N", 0.355, 0.1648, 0.9644], ["Ge", 0.0938, 0.8103, 0.7489], ["O", 0.8586, 0.2018, 0.9646], ["Ge", 0.1415, 0.8466, 0.8982], ["O", 0.4531, 0.9649, 0.8078], ["O", 0.001, 0.3385, 0.6665], ["Si", 0.1699, 0.5423, 0.8284], ["Ge", 0.0541, 0.8921, 0.8403], ["O", 0.1259, 0.7956, 0.7132], ["Si", 0.847, 0.8633, 0.7388], ["O", 0.9899, 0.28, 0.7217], ["Ge", 0.0282, 0.3468, 0.9458], ["O", 0.3268, 0.6696, 0.9664], ["O", 0.9947, 0.0268, 0.9679], ["Ge", 0.5011, 0.3331, 0.9511], ["O", 0.3538, 0.6597, 0.6197], ["O", 0.2398, 0.8466, 0.7702], ["O", 0.6859, 0.8659, 0.8697], ["O", 0.8378, 0.3725, 0.7652], ["Ge", 0.4734, 0.8093, 0.9486], ["O", 0.8291, 0.6943, 0.963], ["O", 0.2302, 0.5353, 0.86], ["O", 0.0533, 0.1284, 0.6807], ["Si", 0.358, 0.9519, 0.6419], ["Ge", 0.7498, 0.8575, 0.835], ["N", 0.2707, 0.6548, 0.7092], ["Ge", 0.6614, 0.8166, 0.6873], ["O", 0.6463, 0.2427, 0.7151], ["O", 0.6334, 0.822, 0.9638], ["O", 0.8573, 0.1937, 0.6195], ["O", 0.9981, 0.4784, 0.6183], ["O", 0.8541, 0.0133, 0.7348], ["Ge", 0.5935, 0.4804, 0.8916], ["O", 0.683, 0.6722, 0.8301], ["O", 0.1994, 0.9412, 0.8179], ["Si", 0.854, 0.5012, 0.7437], ["O", 0.7453, 0.4654, 0.8084], ["Ge", 0.6027, 0.5823, 0.7503], ["O", 0.347, 0.2127, 0.6187], ["O", 0.4862, 0.5461, 0.877], ["O", 0.7344, 0.2004, 0.8187], ["O", 0.9489, 0.6464, 0.762], ["Si", 0.0654, 0.2776, 0.6914], ["Ge", 0.8678, 0.1688, 0.7488], ["O", 0.6618, 0.3486, 0.9645], ["O", 0.1647, 0.8755, 0.9666], ["O", 0.0045, 0.4858, 0.9645], ["Ge", 0.4963, 0.2781, 0.6437], ["O", 0.1434, 0.3391, 0.6192], ["Ge", 0.8391, 0.3708, 0.8036], ["O", 0.2353, 0.7068, 0.8176], ["O", 0.1241, 0.9591, 0.8736], ["O", 0.2396, 0.3849, 0.6927], ["O", 0.4097, 0.2925, 0.7264], ["O", 0.4985, 0.5181, 0.619], ["Si", 0.2477, 0.0133, 0.9451], ["O", 0.1805, 0.7263, 0.8814], ["O", 0.8616, 0.9063, 0.923], ["O", 0.415, 0.1022, 0.6594], ["Ge", 0.572, 0.7235, 0.8917], ["O", 0.0354, 0.6207, 0.6638], ["N", 0.5048, 0.6656, 0.6694], ["Si", 0.8464, 0.751, 0.9304], ["O", 0.9996, 0.0145, 0.6208], ["O", 0.9391, 0.9594, 0.8312], ["Ge", 0.3968, 0.8518, 0.7027], ["O", 0.6988, 0.4963, 0.7335], ["O", 0.9352, 0.4978, 0.7153], ["Ge", 0.3689, 0.563, 0.6975], ["O", 0.7081, 0.4685, 0.8675], ["N", 0.6751, 0.0773, 0.7607], ["O", 0.4942, 0.4839, 0.9648], ["N", 0.435, 0.7373, 0.9113], ["O", 0.9927, 0.8541, 0.6675], ["N", 0.2179, 0.1911, 0.7774], ["Ge", 0.3973, 0.278, 0.7641], ["O", 0.4878, 0.5967, 0.7263], ["O", 0.1428, 0.0503, 0.9258], ["O", 0.4868, 0.9707, 0.9637]]}, "structure_after_r2scan": {"lattice_angstrom": [[9.228, 5.328, 0.0], [-9.228, 5.328, 0.0], [0.0, 0.0, 46.867]], "sites_fractional": [["Si", 0.9997, 0.4962, 0.5836], ["Si", 0.1742, 0.8403, 0.5857], ["Si", 0.9999, 0.0011, 0.5858], ["Si", 0.1655, 0.3335, 0.5842], ["Si", 0.3353, 0.6642, 0.5847], ["Si", 0.3366, 0.175, 0.5846], ["Si", 0.5017, 0.5004, 0.5836], ["Si", 0.664, 0.8284, 0.5846], ["Si", 0.4997, 0.9976, 0.5838], ["Si", 0.6635, 0.3306, 0.5851], ["Si", 0.8414, 0.667, 0.5854], ["Si", 0.8352, 0.1682, 0.5846], ["C", 0.1684, 0.6679, 0.5727], ["C", 0.3365, 0.0053, 0.5714], ["C", 0.1657, 0.1665, 0.5719], ["C", 0.3334, 0.4983, 0.5708], ["C", 0.4999, 0.8315, 0.5707], ["C", 0.5024, 0.3361, 0.5705], ["C", 0.6723, 0.6663, 0.5716], ["C", 0.8316, 0.9982, 0.5726], ["C", 0.6673, 0.1654, 0.5719], ["C", 0.8331, 0.4976, 0.5718], ["C", 0.0044, 0.8363, 0.5722], ["C", 0.0003, 0.3321, 0.5697], ["Si", 0.1672, 0.667, 0.5315], ["Si", 0.3334, 0.001, 0.5312], ["Si", 0.1663, 0.1664, 0.5313], ["Si", 0.3329, 0.4994, 0.5308], ["Si", 0.4999, 0.8328, 0.5308], ["Si", 0.5005, 0.334, 0.5307], ["Si", 0.6682, 0.6665, 0.5312], ["Si", 0.8327, 0.9994, 0.5315], ["Si", 0.6669, 0.1665, 0.5313], ["Si", 0.8327, 0.4992, 0.5313], ["Si", 0.001, 0.8341, 0.5315], ["Si", 0.9999, 0.3329, 0.5304], ["C", 0.1667, 0.5, 0.5177], ["C", 0.3333, 0.8333, 0.5177], ["C", 0.1667, 1.0, 0.5177], ["C", 0.3333, 0.3333, 0.5177], ["C", 0.5, 0.6667, 0.5177], ["C", 0.5, 0.1667, 0.5177], ["C", 0.6667, 0.5, 0.5177], ["C", 0.8333, 0.8333, 0.5177], ["C", 0.6667, 1.0, 0.5177], ["C", 0.8333, 0.3333, 0.5177], ["C", 0.0, 0.6667, 0.5177], ["C", 0.0, 0.1667, 0.5177], ["Si", 0.1667, 0.5, 0.4773], ["Si", 0.3333, 0.8333, 0.4773], ["Si", 0.1667, 1.0, 0.4773], ["Si", 0.3333, 0.3333, 0.4773], ["Si", 0.5, 0.6667, 0.4773], ["Si", 0.5, 0.1667, 0.4773], ["Si", 0.6667, 0.5, 0.4773], ["Si", 0.8333, 0.8333, 0.4773], ["Si", 0.6667, 1.0, 0.4773], ["Si", 0.8333, 0.3333, 0.4773], ["Si", 0.0, 0.6667, 0.4773], ["Si", 0.0, 0.1667, 0.4773], ["C", 0.1667, 0.6667, 0.4638], ["C", 0.3333, 0.0, 0.4638], ["C", 0.1667, 0.1667, 0.4638], ["C", 0.3333, 0.5, 0.4638], ["C", 0.5, 0.8333, 0.4638], ["C", 0.5, 0.3333, 0.4638], ["C", 0.6667, 0.6667, 0.4638], ["C", 0.8333, 0.0, 0.4638], ["C", 0.6667, 0.1667, 0.4638], ["C", 0.8333, 0.5, 0.4638], ["C", 0.0, 0.8333, 0.4638], ["C", 0.0, 0.3333, 0.4638], ["Si", 0.1667, 0.6667, 0.4235], ["Si", 0.3333, 0.0, 0.4235], ["Si", 0.1667, 0.1667, 0.4235], ["Si", 0.3333, 0.5, 0.4235], ["Si", 0.5, 0.8333, 0.4235], ["Si", 0.5, 0.3333, 0.4235], ["Si", 0.6667, 0.6667, 0.4235], ["Si", 0.8333, 0.0, 0.4235], ["Si", 0.6667, 0.1667, 0.4235], ["Si", 0.8333, 0.5, 0.4235], ["Si", 0.0, 0.8333, 0.4235], ["Si", 0.0, 0.3333, 0.4235], ["C", 1.0, 0.5, 0.4102], ["C", 0.1667, 0.8333, 0.4102], ["C", 0.0, 0.0, 0.4102], ["C", 0.1667, 0.3333, 0.4102], ["C", 0.3333, 0.6667, 0.4102], ["C", 0.3333, 0.1667, 0.4102], ["C", 0.5, 0.5, 0.4102], ["C", 0.6667, 0.8333, 0.4102], ["C", 0.5, 1.0, 0.4102], ["C", 0.6667, 0.3333, 0.4102], ["C", 0.8333, 0.6667, 0.4102], ["C", 0.8333, 0.1667, 0.4102], ["Si", 1.0, 0.5, 0.3698], ["Si", 0.1667, 0.8333, 0.3698], ["Si", 0.0, 0.0, 0.3698], ["Si", 0.1667, 0.3333, 0.3698], ["Si", 0.3333, 0.6667, 0.3698], ["Si", 0.3333, 0.1667, 0.3698], ["Si", 0.5, 0.5, 0.3698], ["Si", 0.6667, 0.8333, 0.3698], ["Si", 0.5, 1.0, 0.3698], ["Si", 0.6667, 0.3333, 0.3698], ["Si", 0.8333, 0.6667, 0.3698], ["Si", 0.8333, 0.1667, 0.3698], ["C", 0.1667, 0.6667, 0.3564], ["C", 0.3333, 0.0, 0.3564], ["C", 0.1667, 0.1667, 0.3564], ["C", 0.3333, 0.5, 0.3564], ["C", 0.5, 0.8333, 0.3564], ["C", 0.5, 0.3333, 0.3564], ["C", 0.6667, 0.6667, 0.3564], ["C", 0.8333, 0.0, 0.3564], ["C", 0.6667, 0.1667, 0.3564], ["C", 0.8333, 0.5, 0.3564], ["C", 0.0, 0.8333, 0.3564], ["C", 0.0, 0.3333, 0.3564], ["H", 0.1667, 0.6667, 0.3335], ["H", 0.3333, 0.0, 0.3335], ["H", 0.1667, 0.1667, 0.3335], ["H", 0.3333, 0.5, 0.3335], ["H", 0.5, 0.8333, 0.3335], ["H", 0.5, 0.3333, 0.3335], ["H", 0.6667, 0.6667, 0.3335], ["H", 0.8333, 0.0, 0.3335], ["H", 0.6667, 0.1667, 0.3335], ["H", 0.8333, 0.5, 0.3335], ["H", 0.0, 0.8333, 0.3335], ["H", 0.0, 0.3333, 0.3335], ["Si", 0.9998, 0.4966, 0.9988], ["Si", 0.1643, 0.8384, 0.0008], ["Si", 0.9968, 0.0041, 0.0016], ["Si", 0.1662, 0.3341, 0.001], ["Si", 0.3284, 0.6651, 0.0012], ["Si", 0.3338, 0.1642, 0.0016], ["Si", 0.4972, 0.4984, 0.0001], ["Si", 0.6607, 0.832, 0.9994], ["Si", 0.498, 0.9952, 0.9993], ["Si", 0.6675, 0.3349, 0.9998], ["Si", 0.8322, 0.6705, 0.9984], ["Si", 0.8367, 0.1729, 0.9989], ["C", 0.1625, 0.668, 0.0126], ["C", 0.3343, 0.9986, 0.014], ["C", 0.1677, 0.1673, 0.014], ["C", 0.3331, 0.5007, 0.0137], ["C", 0.4972, 0.8315, 0.014], ["C", 0.4999, 0.3335, 0.0138], ["C", 0.665, 0.6668, 0.0122], ["C", 0.8277, 0.0002, 0.0129], ["C", 0.6651, 0.166, 0.0119], ["C", 0.8343, 0.5031, 0.0117], ["C", 0.9961, 0.8346, 0.0134], ["C", 0.0006, 0.3343, 0.0146], ["Si", 0.1655, 0.6666, 0.0534], ["Si", 0.3339, 0.9996, 0.054], ["Si", 0.167, 0.1669, 0.054], ["Si", 0.3335, 0.5001, 0.0539], ["Si", 0.4998, 0.8333, 0.0539], ["Si", 0.4999, 0.3333, 0.0539], ["Si", 0.6665, 0.6668, 0.0532], ["Si", 0.8316, 1.0, 0.0534], ["Si", 0.6662, 0.1662, 0.053], ["Si", 0.8338, 0.5008, 0.0529], ["Si", 0.9987, 0.8329, 0.0537], ["Si", 0.9999, 0.3334, 0.0539], ["C", 0.1667, 0.5, 0.067], ["C", 0.3333, 0.8333, 0.067], ["C", 0.1667, 1.0, 0.067], ["C", 0.3333, 0.3333, 0.067], ["C", 0.5, 0.6667, 0.067], ["C", 0.5, 0.1667, 0.067], ["C", 0.6667, 0.5, 0.067], ["C", 0.8333, 0.8333, 0.067], ["C", 0.6667, 1.0, 0.067], ["C", 0.8333, 0.3333, 0.067], ["C", 0.0, 0.6667, 0.067], ["C", 0.0, 0.1667, 0.067], ["Si", 0.1667, 0.5, 0.1074], ["Si", 0.3333, 0.8333, 0.1074], ["Si", 0.1667, 1.0, 0.1074], ["Si", 0.3333, 0.3333, 0.1074], ["Si", 0.5, 0.6667, 0.1074], ["Si", 0.5, 0.1667, 0.1074], ["Si", 0.6667, 0.5, 0.1074], ["Si", 0.8333, 0.8333, 0.1074], ["Si", 0.6667, 1.0, 0.1074], ["Si", 0.8333, 0.3333, 0.1074], ["Si", 0.0, 0.6667, 0.1074], ["Si", 0.0, 0.1667, 0.1074], ["C", 0.1667, 0.6667, 0.1209], ["C", 0.3333, 0.0, 0.1209], ["C", 0.1667, 0.1667, 0.1209], ["C", 0.3333, 0.5, 0.1209], ["C", 0.5, 0.8333, 0.1209], ["C", 0.5, 0.3333, 0.1209], ["C", 0.6667, 0.6667, 0.1209], ["C", 0.8333, 0.0, 0.1209], ["C", 0.6667, 0.1667, 0.1209], ["C", 0.8333, 0.5, 0.1209], ["C", 0.0, 0.8333, 0.1209], ["C", 0.0, 0.3333, 0.1209], ["Si", 0.1667, 0.6667, 0.1612], ["Si", 0.3333, 0.0, 0.1612], ["Si", 0.1667, 0.1667, 0.1612], ["Si", 0.3333, 0.5, 0.1612], ["Si", 0.5, 0.8333, 0.1612], ["Si", 0.5, 0.3333, 0.1612], ["Si", 0.6667, 0.6667, 0.1612], ["Si", 0.8333, 0.0, 0.1612], ["Si", 0.6667, 0.1667, 0.1612], ["Si", 0.8333, 0.5, 0.1612], ["Si", 0.0, 0.8333, 0.1612], ["Si", 0.0, 0.3333, 0.1612], ["C", 1.0, 0.5, 0.1745], ["C", 0.1667, 0.8333, 0.1745], ["C", 0.0, 0.0, 0.1745], ["C", 0.1667, 0.3333, 0.1745], ["C", 0.3333, 0.6667, 0.1745], ["C", 0.3333, 0.1667, 0.1745], ["C", 0.5, 0.5, 0.1745], ["C", 0.6667, 0.8333, 0.1745], ["C", 0.5, 1.0, 0.1745], ["C", 0.6667, 0.3333, 0.1745], ["C", 0.8333, 0.6667, 0.1745], ["C", 0.8333, 0.1667, 0.1745], ["Si", 1.0, 0.5, 0.2149], ["Si", 0.1667, 0.8333, 0.2149], ["Si", 0.0, 0.0, 0.2149], ["Si", 0.1667, 0.3333, 0.2149], ["Si", 0.3333, 0.6667, 0.2149], ["Si", 0.3333, 0.1667, 0.2149], ["Si", 0.5, 0.5, 0.2149], ["Si", 0.6667, 0.8333, 0.2149], ["Si", 0.5, 1.0, 0.2149], ["Si", 0.6667, 0.3333, 0.2149], ["Si", 0.8333, 0.6667, 0.2149], ["Si", 0.8333, 0.1667, 0.2149], ["C", 0.1667, 0.6667, 0.2284], ["C", 0.3333, 0.0, 0.2284], ["C", 0.1667, 0.1667, 0.2284], ["C", 0.3333, 0.5, 0.2284], ["C", 0.5, 0.8333, 0.2284], ["C", 0.5, 0.3333, 0.2284], ["C", 0.6667, 0.6667, 0.2284], ["C", 0.8333, 0.0, 0.2284], ["C", 0.6667, 0.1667, 0.2284], ["C", 0.8333, 0.5, 0.2284], ["C", 0.0, 0.8333, 0.2284], ["C", 0.0, 0.3333, 0.2284], ["H", 0.1667, 0.6667, 0.2512], ["H", 0.3333, 0.0, 0.2512], ["H", 0.1667, 0.1667, 0.2512], ["H", 0.3333, 0.5, 0.2512], ["H", 0.5, 0.8333, 0.2512], ["H", 0.5, 0.3333, 0.2512], ["H", 0.6667, 0.6667, 0.2512], ["H", 0.8333, 0.0, 0.2512], ["H", 0.6667, 0.1667, 0.2512], ["H", 0.8333, 0.5, 0.2512], ["H", 0.0, 0.8333, 0.2512], ["H", 0.0, 0.3333, 0.2512], ["N", 0.1916, 0.856, 0.623], ["Si", 0.497, 0.6544, 0.6329], ["O", 0.5048, 0.3227, 0.9142], ["O", 0.3027, 0.9422, 0.9197], ["O", 0.3943, 0.9692, 0.7239], ["O", 0.4991, 0.4409, 0.7764], ["O", 0.4867, 0.1647, 0.7705], ["O", 0.6449, 0.3187, 0.6196], ["N", 0.5587, 0.4011, 0.6713], ["O", 0.9968, 0.1895, 0.9223], ["O", 0.6795, 0.8977, 0.8082], ["O", 0.1185, 0.4654, 0.9169], ["O", 0.9637, 0.219, 0.7819], ["Ge", 0.2395, 0.5992, 0.8955], ["O", 0.5775, 0.8821, 0.7072], ["Si", 0.997, 0.0501, 0.934], ["O", 0.9917, 0.4358, 0.8252], ["O", 0.6373, 0.7973, 0.6192], ["Ge", 0.1469, 0.2777, 0.7879], ["O", 0.7734, 0.7623, 0.7094], ["O", 0.1666, 0.3377, 0.9664], ["Si", 0.2779, 0.8371, 0.803], ["O", 0.9763, 0.7272, 0.9149], ["O", 0.4845, 0.9821, 0.6184], ["Ge", 0.0913, 0.6171, 0.6978], ["Ge", 0.5603, 0.3247, 0.7035], ["Ge", 0.0229, 0.7425, 0.6427], ["O", 0.2223, 0.4284, 0.8096], ["O", 0.8687, 0.6701, 0.6202], ["O", 0.6916, 0.6409, 0.9117], ["O", 0.3476, 0.8369, 0.6663], ["Ge", 0.7688, 0.5583, 0.8365], ["Ge", 0.6289, 0.0237, 0.7985], ["O", 0.7779, 0.9377, 0.6643], ["Ge", 0.5471, 0.0999, 0.742], ["O", 0.0096, 0.8927, 0.7494], ["O", 0.9479, 0.68, 0.8453], ["Si", 0.0006, 0.3355, 0.6321], ["O", 0.7327, 0.7292, 0.7633], ["Ge", 0.954, 0.9781, 0.6566], ["N", 0.3521, 0.1606, 0.9644], ["Ge", 0.0932, 0.7903, 0.7492], ["O", 0.8567, 0.1974, 0.9647], ["Ge", 0.1467, 0.8391, 0.8986], ["O", 0.4483, 0.9427, 0.8084], ["O", 0.0054, 0.3357, 0.6666], ["Si", 0.1674, 0.5201, 0.8293], ["Ge", 0.0502, 0.8677, 0.8402], ["O", 0.1216, 0.7804, 0.7132], ["Si", 0.8459, 0.8449, 0.7397], ["O", 0.9802, 0.2604, 0.7212], ["Ge", 0.0255, 0.3388, 0.9463], ["O", 0.3275, 0.6674, 0.9662], ["O", 0.9944, 0.0196, 0.9677], ["Ge", 0.4992, 0.3283, 0.9516], ["O", 0.3549, 0.6565, 0.6197], ["O", 0.2431, 0.8228, 0.7691], ["O", 0.6872, 0.8506, 0.8692], ["O", 0.8356, 0.3528, 0.7648], ["Ge", 0.4756, 0.8071, 0.9489], ["O", 0.8302, 0.6866, 0.9629], ["O", 0.2287, 0.5221, 0.861], ["O", 0.0529, 0.1207, 0.6797], ["Si", 0.3577, 0.9468, 0.6416], ["Ge", 0.7474, 0.8376, 0.8345], ["N", 0.27, 0.6427, 0.7079], ["Ge", 0.662, 0.8035, 0.6876], ["O", 0.6468, 0.228, 0.7153], ["O", 0.6353, 0.8195, 0.9639], ["O", 0.8579, 0.1907, 0.6196], ["O", 0.9976, 0.4746, 0.6183], ["O", 0.8554, 0.9962, 0.737], ["Ge", 0.5891, 0.4666, 0.8915], ["O", 0.6785, 0.6524, 0.829], ["O", 0.1842, 0.9065, 0.8155], ["Si", 0.8533, 0.4831, 0.7434], ["O", 0.7484, 0.4495, 0.8079], ["Ge", 0.6005, 0.5634, 0.75], ["O", 0.3461, 0.2077, 0.6188], ["O", 0.4847, 0.5371, 0.8777], ["O", 0.7292, 0.1821, 0.8184], ["O", 0.9511, 0.625, 0.7624], ["Si", 0.0624, 0.2668, 0.6912], ["Ge", 0.8637, 0.1519, 0.749], ["O", 0.6598, 0.3432, 0.9646], ["O", 0.1648, 0.8712, 0.9665], ["O", 0.0043, 0.4808, 0.9643], ["Ge", 0.4963, 0.2722, 0.6431], ["O", 0.1444, 0.3369, 0.6191], ["Ge", 0.839, 0.3517, 0.8034], ["O", 0.2336, 0.6809, 0.8163], ["O", 0.1333, 0.9464, 0.8721], ["O", 0.2365, 0.3707, 0.6946], ["O", 0.4097, 0.2751, 0.7259], ["O", 0.4986, 0.5136, 0.6189], ["Si", 0.2478, 0.009, 0.9451], ["O", 0.1876, 0.7192, 0.8821], ["O", 0.8613, 0.8957, 0.9227], ["O", 0.4162, 0.0969, 0.6593], ["Ge", 0.575, 0.7141, 0.8926], ["O", 0.0307, 0.6117, 0.6636], ["N", 0.505, 0.6545, 0.6694], ["Si", 0.8494, 0.7418, 0.9304], ["O", 0.9982, 0.0084, 0.6206], ["O", 0.9367, 0.9362, 0.8309], ["Ge", 0.3966, 0.8388, 0.7018], ["O", 0.699, 0.48, 0.7333], ["O", 0.9351, 0.4819, 0.7149], ["Ge", 0.3686, 0.5495, 0.6973], ["O", 0.6938, 0.444, 0.8666], ["N", 0.6711, 0.0607, 0.7607], ["O", 0.4935, 0.4801, 0.9647], ["N", 0.4386, 0.7311, 0.9117], ["O", 0.9924, 0.8462, 0.6675], ["N", 0.2126, 0.1726, 0.7754], ["Ge", 0.3941, 0.2592, 0.7634], ["O", 0.4853, 0.5812, 0.7265], ["O", 0.1407, 0.0409, 0.925], ["O", 0.4882, 0.9685, 0.9637]]}, "definitions": "The barrier for holes is the channel's valence edge less the insulator's, and that for electrons is the insulator's conduction edge less the channel's. By our own rule, the glass's valence edge passes over one filled level for every 20 anions, which in oxides usually puts it 0.2 to 0.7 eV under the highest, and with nitrogen can put it further. Its conduction edge passes over up to as many empty levels that are spread over fewer than ten atoms.", "run_times": ["r²SCAN and HSE06 on the channel's crystal (8 atoms): 8 s on 16 vCPUs (Intel Xeon).", "melt, quench and vibrations of the glass with PET-MAD, 6 runs (116 atoms): 2,168 to 2,558 s each on 4 vCPUs (AMD EPYC).", "r²SCAN relaxation of the glass in the DFT code, 5 runs (116 atoms): 265 to 1,025 s each on 16 vCPUs (Intel Xeon).", "levels of the glass in the DFT code, once with HSE06 and twice with dielectric-dependent PBE0, 5 runs (116 atoms): 585 to 1,162 s each on 16 vCPUs (Intel Xeon).", "r²SCAN relaxation of the glass in the DFT code, with no result: 344 s on 16 vCPUs (Intel Xeon).", "melt and quench of the insulator on the channel with PET-MAD, 10 runs (287 atoms): 1,074 to 1,807 s each on 16 vCPUs (AMD EPYC, Intel Xeon).", "r²SCAN relaxation of the stack in the DFT code, 10 runs (383 atoms): 237 to 685 s each on 16 vCPUs (Intel Xeon)."]}